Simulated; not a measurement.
{"formula": "AgGaO2", "space_group": "R-3m", "property": "point defect", "of": {"defect": "Cl on O's site"}, "method": {"name": "r²SCAN supercell at one k-point, searched from several starting structures in PBEsol, relaxed in VASP, given its energies by single points in our DFT code, corrected for its size, and set against HSE06's band edges, with VASP's changes of energy in a larger supercell of 140 atoms", "program": "VASP 6.6.1 for the supercells' structures, with our DFT code for their energies, our DFT code for the band edges and the permittivity, and pydefect 0.10.1 for the correction", "known_error": "Twenty donors' levels were 0.15 eV from measured ones on average, but the seven deeper than 0.1 eV were 0.4 off and the worst 1.4; formation energies were 0.5 eV off for Schottky and Frenkel pairs, nearly all in halides, and a like calculation of neutral oxygen vacancies was 0.8 eV off; those tests had no larger supercell. All those tests but the oxygen vacancies' had VASP's energies for the supercells, and not our DFT code's. The cells weren't relaxed again in our DFT code, which would usually change the energies only slightly."}, "notes": ["Charges from +1 to −1 were calculated, in a supercell of 72 atoms whose images lie 9.7 Å apart. There, at one mean-value k-point, away from Γ, VASP relaxed eleven defect structures with PBEsol, and then, with r²SCAN, the best at each charge that the defect held. A relaxation stops, often at its first step in the second functional, once it is predicted to gain under 4 meV more in the first or 8 meV in the second, and that gain is counted. One that runs out of steps may have up to 50 meV left. The size correction (after Kumagai and Oba) uses a static permittivity of 8.3 to 11.8 by axis.", "Only the nearest neighbours are listed, so longer bonds may be left out.", "The remaining notes are on the crystal's structure and ground state.", "r²SCAN puts Cu's and Ag's filled d levels too high, so such a compound's gap is typically 0.8 to 1.5 eV too narrow, and can close."], "caution": "Some of these results are doubtful; see the notes after them.", "structure": {"cell": {"a": 2.984, "c": 18.626}, "sites": [["Ag", "3a", 0, 0, 0], ["Ga", "3b", 0, 0, 0.5], ["O", "6c", 0, 0, 0.1128]], "relaxed_in": "r²SCAN", "starting_structure": "a calculated one from the Open Quantum Materials Database"}, "values": {"host_band_gap_eV": 2.02, "stable_charges": [1, 0], "further_charges_may_be_stable": true, "transition_levels": [{"charges": "+1/0", "above_valence_band_eV": 1.98, "below_conduction_band_eV": 0.04, "kind": "shallow donor"}], "formation_energy_with_fermi_level_at_valence_band_top_eV": {"+1": 1.55, "0": 3.53}, "formation_energy_with_fermi_level_in_mid_gap_eV": 2.56, "growth_for_these_energies": {"chemical_potentials_from_elements_at_0_K_eV": {"Cl": -1.28, "O": -0.95}, "in_equilibrium_with": ["elemental Ag", "solid Ga₂O₃ from the Materials Project", "solid AgCl from the Materials Project"]}}, "ground_state": {"method": "r²SCAN", "program": "our DFT code", "energy_above_hull_meV_per_atom": 0, "magnetic_order": "none"}, "notes_on_the_results": {"notes": ["Aligned by the mean electrostatic potential, HSE06's valence-band top lies 0.67 eV below r²SCAN's, and its conduction-band bottom 0.26 eV above r²SCAN's, whose gap is 1.09 eV with the supercell's settings. Unless it is said below, a deep level stays put while those edges move, so its depth changes by that edge's shift.", "The formation energies and levels are from single points in our DFT code with r²SCAN, at the same k-point, on the structures that VASP relaxed: the perfect cell's and the defect's at a charge of +1. The elements' energies are our DFT code's too, as the chemical potentials are. The structures, the spins, the orbitals that decide which states count, the band masses and the changes in the larger supercell are VASP's. So are r²SCAN's own gap and band edges above.", "With r²SCAN, VASP also relaxed the states that are stable or nearly so in a larger supercell, of 140 atoms whose images lie 12.9 Å apart, and corrected them likewise. That changed their energies by −0.01 eV at +1. The results include those changes, while the structures and any other state's energy are the first cell's. Counting from the valence-band top, the first cell alone gave (+1/0) shallow, about 0.044 eV from the conduction-band bottom by a hydrogen-like model.", "The level (+1/0) is shallow: no deeper state of its electron was found by a search that began in PBEsol, and a hydrogen-like model with a calculated band mass of 0.36 free-electron masses binds it by roughly 0.044 eV.", "At a charge of +1, it has 1 Ag at 2.20 Å and 3 Ga at 2.40 Å, where O had 3 Ga at 1.99 Å and 1 Ag at 2.10 Å, and lies 0.3 Å off the site.", "By these energies the crystal can't form from O₂ at 1000 K and 1 bar (−1.10 eV for O), so the growth that needs the least of that gas is taken, whether or not it is the best.", "At a charge of −1 the extra electrons spread widely from each of the search's usual starting structures that settled in PBEsol, whose conduction band lies too low. So four distorted starting structures were relaxed again at a k-point where that band lies 0.62 eV higher. None gave a settled structure with those electrons localised in the gap. A DX centre isn't ruled out."]}, "run_times": {"this_property": ["Our DFT code, r²SCAN single point, 3 runs: from 5 s (4 atoms, 256 k-points) to 23 s (72 atoms, 1 k-point) on 4 vCPUs, summing to 48 s.", "Our DFT code, HSE06 single point with band energies (4 atoms, 432 k-points, bands at 1 k-point): 19 s on 16 vCPUs (AMD EPYC).", "Our DFT code, r²SCAN single point with band energies (4 atoms, 400 k-points, bands at 4 k-points): 6 s on 4 vCPUs (AMD EPYC).", "Our DFT code, r²SCAN DFPT Γ-point phonons, permittivity and Born charges with their ground state (4 atoms, 432 k-points, further k-points of its own for the field's response): 28 s on 4 vCPUs (AMD EPYC).", "pydefect, finite-size charge corrections, 11 runs: 2 to 3 s each on 4 vCPUs, summing to 23 s.", "Its runs, timed or not, include those on the perfect crystal, and any on an element, but not those behind its hull of competing phases."]}}